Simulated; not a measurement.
{"formula": "Y2MoO3(SeO3)3", "space_group": "P-1", "property": "elastic stiffness", "method": {"name": "r²SCAN, from the stresses under strains of about 1% with the atoms relaxed, at 0 K", "program": "dft", "known_error": "In our tests of r²SCAN on semiconductors and insulators without moments, the bulk modulus was typically 6% from the measured one (167 crystals), and the shear modulus 4%, mostly too high (57)."}, "notes": ["The constants are the independent ones, in Voigt's notation, with x along a and y in the plane of a and b.", "The first three moduli are a polycrystal's, as Hill's means of Reuss's and Voigt's bounds, and they give the sound speeds and the Debye temperature. The hydrostatic bulk modulus is a single crystal's, in the limit of zero pressure. The minimum conductivity is Cahill's estimate of what vibrations alone would carry in the same solid fully disordered, at high temperature, and isn't the crystal's.", "An elastically stable crystal can still have unstable vibrations.", "The remaining notes are on the crystal's structure and ground state.", "In a wide-gap oxide of Ti, V, Nb, Ta, Mo or W, the gap in r²SCAN is typically 0 to 15% below the measured edge of absorption, by our tests."], "values": {"bulk_modulus_GPa": 82.1, "shear_modulus_GPa": 41.9, "young_modulus_GPa": 108, "poisson_ratio": 0.28, "elastically_stable": true, "elastic_constants_GPa": {"C11": 160, "C12": 55.8, "C13": 40.3, "C22": 178, "C23": 32.7, "C33": 155, "C44": 23.0, "C55": 33.1, "C66": 52.3, "C14": 1.3, "C15": 7.7, "C16": -13.9, "C24": -0.1, "C25": 7.6, "C26": -7.8, "C34": -0.9, "C35": -2.5, "C36": -3.7, "C45": 5.1, "C46": 1.5, "C56": 5.0}, "density_g_per_cm3": 4.92, "hydrostatic_bulk_modulus_GPa": 80.8, "bulk_modulus_bounds_GPa": [80.8, 83.4], "shear_modulus_bounds_GPa": [37.9, 45.9], "universal_anisotropy_index": 1.1, "bulk_over_shear_modulus": 1.96, "young_moduli_along_x_y_z_GPa": [132, 155, 142], "linear_compressibilities_along_x_y_z_per_TPa": [4.09, 3.65, 4.64], "longitudinal_sound_speed_km_per_s": 5.3, "transverse_sound_speed_km_per_s": 2.92, "mean_sound_speed_km_per_s": 3.25, "debye_temperature_K": 410, "minimum_lattice_thermal_conductivity_W_per_m_K": 1.1}, "structure": {"cell": {"a": 6.513, "b": 7.086, "c": 10.783, "alpha": 84.84, "beta": 73.19, "gamma": 86.46}, "sites": [["Y", "2i", 0.2027, 0.1825, 0.1686], ["Y", "2i", 0.2676, 0.3608, 0.4909], ["Mo", "2i", 0.2782, 0.1077, 0.7946], ["Se", "2i", 0.2026, 0.6604, 0.2167], ["Se", "2i", 0.2123, 0.8599, 0.5064], ["Se", "2i", 0.3424, 0.6368, 0.8578], ["O", "2i", 0.0402, 0.1916, 0.393], ["O", "2i", 0.0593, 0.8723, 0.1959], ["O", "2i", 0.0816, 0.6001, 0.3816], ["O", "2i", 0.1, 0.4996, 0.149], ["O", "2i", 0.1775, 0.8287, 0.8208], ["O", "2i", 0.2133, 0.1665, 0.9549], ["O", "2i", 0.2817, 0.0381, 0.5831], ["O", "2i", 0.3062, 0.3255, 0.7011], ["O", "2i", 0.3585, 0.662, 0.5403], ["O", "2i", 0.4269, 0.3453, 0.2706], ["O", "2i", 0.4499, 0.7282, 0.9617], ["O", "2i", 0.4533, 0.9752, 0.2323]], "relaxed_in": "r²SCAN", "starting_structure": "a measured one from the Crystallography Open Database"}, "ground_state": {"method": "r²SCAN", "program": "dft", "energy_above_hull_meV_per_atom": 0, "magnetic_order": "none"}, "run_times": {"this_property": ["r²SCAN relaxation in a fixed cell for the elastic constants, 13 runs (36 atoms, 48 k-points): from 49 s to 66 s (both of those: 7 steps) on 16 vCPUs (AMD EPYC), summing to 12 min."]}}